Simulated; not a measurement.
{"formula": "CuMnAu2O6", "space_group": "C2/c", "property": "refractive index and optical absorption", "method": {"name": "r²SCAN+U by independent particles, moved to HSE06's gap, without excitons, local fields, phonons or spin–orbit coupling", "program": "dft", "known_error": "We have no test on magnets, and in our tests on 54 other crystals with direct gaps over 1.2 eV, it missed the refractive index measured below the gap by 3% on average."}, "notes": ["HSE06 can hold up moments and open a false gap in a compound of more than divalent copper that is really a metal.", "The onsets share the error of HSE06's gap. In our tests on 44 magnetic insulators of 3d metals, HSE06 missed the measured gap, mostly an edge of absorption, by 0.7 eV on average, and was usually too wide.", "The remaining notes are on the crystal's structure and ground state.", "r²SCAN binds monovalent Cu in oxides too weakly against divalent Cu and the metal, by about 0.1 eV for each Cu atom in our test against measurement. So it makes Cu₂O unstable against CuO and Cu, though the real one is stable.", "r²SCAN+U can choose the wrong magnetic order, or give one to a crystal that really has none."], "caution": "Some of these results are doubtful; see the notes after them.", "values": {"refractive_index_at_long_wavelengths": 3.46, "electronic_permittivity": 11.9, "refractive_index_at_589_nm": 3.05, "refractive_index_at_589_nm_by_polarisation": {"along b": 2.42, "at 12° from c": 3.14, "at 12° from a": 3.56}, "birefringence_at_long_wavelengths": 0.453, "birefringence_at_589_nm": 1.136, "abbe_number": null, "onset_of_direct_absorption_at_1_per_μm_eV": 1.12, "onset_above_band_gap_eV": 0.1, "onset_of_direct_absorption_at_10_per_μm_eV": 1.18, "direct_absorption_at_589_nm_per_μm": 21, "efficiency_of_an_ideal_solar_cell_0.5_μm_thick_by_direct_absorption_percent": 29.3}, "structure": {"cell": {"a": 9.849, "b": 9.485, "c": 4.936, "beta": 89.65}, "sites": [["Cu", "4e", 0, 0.0911, 0.25], ["Mn", "4e", 0, 0.5932, 0.25], ["Au", "8f", 0.2484, 0.1534, 0.762], ["O", "8f", 0.1077, 0.2496, 1.0025], ["O", "8f", 0.1093, 0.054, 0.5565], ["O", "8f", 0.1106, 0.4438, 0.4508]], "relaxed_in": "r²SCAN+U (U = 1.7 eV on Mn)", "starting_structure": "a calculated one from the Alexandria database"}, "ground_state": {"method": "r²SCAN+U", "program": "dft", "energy_above_hull_meV_per_atom": 126, "magnetic_order": "antiferromagnetic"}, "notes_on_the_results": {"notes": ["Every transition is moved up by 0.86 eV, which makes the least direct gap 1.12 eV, as in HSE06. The band gap in HSE06 is 1.02 eV, and without phonons nothing is absorbed between the two.", "The transition across r²SCAN+U's least direct gap is weak: its Kane energy 2|p|²/m is 0.04 eV, as a mean over polarisations. No transition at that point up to 3.0 eV higher has a mean Kane energy of 1 eV. But absorption is strong just above that gap, so the transition across the least direct gap doesn't describe the edge.", "The polarisations' onsets lie close together: their spread, from where one reaches 1 per μm to where all do, is 0.03 eV.", "Up to 8 eV, the mean ε₂, smoothed, has peaks of 16 at 1.4 eV and 7.6 at 3.0 eV.", "Light of 589 nm lies above the direct gap, so the index there is the real part of a complex one, which we haven't tested and which can change fast with the wavelength. The mean index doesn't rise from 656 nm to 486, where it is 3.12 and 2.97, so it has no Abbe number.", "Sunlight (AM1.5G) offers 47.3 mA/cm² above the band gap of 1.02 eV, of which a film 500 nm thick on a mirror, with no reflection at its front, absorbs 43.9 by direct transitions. With only the radiative loss of a perfect absorber with that gap, a film's efficiency would be 29.3%. That is as uncertain as the absorption near the edge.", "The shift exceeds the gap that it corrects, so the strength of the absorption near the edge is uncertain. Where that absorption is strong, the index is uncertain too, even at long wavelengths. In a magnet one shift for all transitions is crude, and those within an ion's own shell, which colour many such crystals, are missing. If p, d or f levels of Au form a band edge, spin–orbit coupling mixes them, which can brighten a weak or forbidden transition, though not one that parity forbids.", "The remaining notes are on the crystal's structure and ground state.", "Against the structure on which the magnetic orders were first compared, the lowest one's relaxation shifts atoms by up to 0.06 Å.", "The ground state's band edges weren't searched for again with spin–orbit coupling, so its gap with that may be too wide.", "The crystal has moments on Cu, which has no U, and in our tests on such compounds so narrow a gap in r²SCAN+U was typically a seventh of HSE06's."]}, "run_times": {"this_property": ["HSE06 single point with band energies (40 atoms, 20 k-points, bands at 10 k-points, spin-polarised): 2.4 min on 32 vCPUs (AMD EPYC).", "r²SCAN+U single point with independent-particle optics, 2 runs (40 atoms, 192 k-points, spin-polarised): 2.0 min (1 k-point for the optics, 65 empty bands) and 2.3 h (126 empty bands) on 16 vCPUs (AMD EPYC).", "Together these used 38 vCPU-hours."]}}